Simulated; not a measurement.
{"series": "Ions by the loss of H from MoHₙ, in the gas", "what_changes": "the number of H ligands, n", "about": "These values are gathered from the members' own records, and the series may have further members that aren't given here. A pair of members is compared in the methods that have both. The methods disagree on it if two put it in opposite orders, each by more than any stated margin, and it's otherwise too close to tell if one is within that margin. Signs are counted likewise. A percentage is null where the mean size is within the margin. Agreement between methods doesn't show that they're right.", "quantities": [{"quantity": "the threshold at 0 K of dissociative attachment, with the electron on what is lost, in eV", "methods_and_checks": ["A threshold is the least energy that an electron has to bring for the parts at rest, with no barrier or resonance calculated, and a negative one means that the step gives out energy. Single points in PySCF, in a triple-zeta basis with diffuse functions (quadruple zeta for CCSD(T)), on ωB97X-D3(BJ) structures, with a shared spin–orbit shift and, unless the value is vertical, zero-point energy. A member may never have been made. Each ion has the lowest form that any start reached. Other isomers weren't searched for, and may lie lower. Thresholds of attachment aren't checked against measurements."], "members": [{"member": "e⁻ + MoH → Mo + H⁻", "ωB97M-V": 1.6, "PBE0-D3(BJ)": 1.67, "r²SCAN-D4": 1.62, "B2GP-PLYP-D3(BJ)": 1.81, "CCSD(T)": 1.6}, {"member": "e⁻ + MoH2 → MoH + H⁻", "ωB97M-V": 1.68, "PBE0-D3(BJ)": 1.72, "r²SCAN-D4": 1.69, "B2GP-PLYP-D3(BJ)": 1.84, "CCSD(T)": 1.66}, {"member": "e⁻ + MoH3 → MoH2 + H⁻", "ωB97M-V": 1.69, "PBE0-D3(BJ)": 1.75, "r²SCAN-D4": 1.76, "B2GP-PLYP-D3(BJ)": 1.86, "CCSD(T)": 1.69}, {"member": "e⁻ + MoH4 → MoH3 + H⁻", "ωB97M-V": 1.69, "PBE0-D3(BJ)": 1.77, "r²SCAN-D4": 1.81, "B2GP-PLYP-D3(BJ)": 1.89, "CCSD(T)": 1.73}, {"member": "e⁻ + MoH5 → MoH4 + H⁻", "ωB97M-V": 1.31, "PBE0-D3(BJ)": 1.45, "r²SCAN-D4": 1.42, "B2GP-PLYP-D3(BJ)": 1.56, "CCSD(T)": 1.44}, {"member": "e⁻ + MoH6 → MoH5 + H⁻", "ωB97M-V": 1.77, "PBE0-D3(BJ)": 1.9, "r²SCAN-D4": 1.86, "B2GP-PLYP-D3(BJ)": 2.04, "CCSD(T)": 1.9}], "agreement": {"margin": 0.05, "all methods": {"on_each_member's_sign": {"agree": 6, "disagree": 0}, "on_each_pair's_order": {"agree": 9, "disagree": 0, "too_close_to_tell": 6}}, "PBE0-D3(BJ) against ωB97M-V": {"on_each_member's_sign": {"agree": 6, "disagree": 0}, "on_each_pair's_order": {"agree": 11, "disagree": 0, "too_close_to_tell": 4}, "mean_difference": 0.0867, "mean_absolute_difference_as_percent_of_the_mean_size": 5.3, "mean_absolute_difference_in_changes_between_members_as_percent_of_their_mean_size": 27.9}, "r²SCAN-D4 against ωB97M-V": {"on_each_member's_sign": {"agree": 6, "disagree": 0}, "on_each_pair's_order": {"agree": 11, "disagree": 0, "too_close_to_tell": 4}, "mean_difference": 0.07, "mean_absolute_difference_as_percent_of_the_mean_size": 4.3, "mean_absolute_difference_in_changes_between_members_as_percent_of_their_mean_size": 32.6}, "B2GP-PLYP-D3(BJ) against ωB97M-V": {"on_each_member's_sign": {"agree": 6, "disagree": 0}, "on_each_pair's_order": {"agree": 10, "disagree": 0, "too_close_to_tell": 5}, "mean_difference": 0.21, "mean_absolute_difference_as_percent_of_the_mean_size": 12.9, "mean_absolute_difference_in_changes_between_members_as_percent_of_their_mean_size": 31.0}, "CCSD(T) against ωB97M-V": {"on_each_member's_sign": {"agree": 6, "disagree": 0}, "on_each_pair's_order": {"agree": 12, "disagree": 0, "too_close_to_tell": 3}, "mean_difference": 0.0467, "mean_absolute_difference_as_percent_of_the_mean_size": 3.3, "mean_absolute_difference_in_changes_between_members_as_percent_of_their_mean_size": 45.7}}}, {"quantity": "the threshold at 0 K of dissociative ionisation, in eV", "methods_and_checks": ["A threshold is the least energy that an electron has to bring for the parts at rest, with no barrier or resonance calculated, and a negative one means that the step gives out energy. Single points in PySCF, in a triple-zeta basis with diffuse functions (quadruple zeta for CCSD(T)), on ωB97X-D3(BJ) structures, with a shared spin–orbit shift and, unless the value is vertical, zero-point energy. A member may never have been made. Each ion has the lowest form that any start reached. Other isomers weren't searched for, and may lie lower. The check that follows covers only the members that are marked as within it. On 16 measured thresholds of dissociative ionisation (of halomethanes, three hydrides and three carbonyls), ωB97M-V is off by a mean of 0.25 eV (2.1%), which passes the limit of 3% that was set beforehand, as do its trends."], "members": [{"member": "e⁻ + MoH → Mo⁺ + H + 2 e⁻", "ωB97M-V": 9.28, "PBE0-D3(BJ)": 9.45, "r²SCAN-D4": 9.78, "B2GP-PLYP-D3(BJ)": 9.29, "CCSD(T)": 9.41}, {"member": "e⁻ + MoH2 → MoH⁺ + H + 2 e⁻", "ωB97M-V": 9.92, "PBE0-D3(BJ)": 10.02, "r²SCAN-D4": 10.29, "B2GP-PLYP-D3(BJ)": 9.9, "CCSD(T)": 10.03}, {"member": "e⁻ + MoH3 → MoH2⁺ (rearranged) + H + 2 e⁻", "note": "MoH2⁺ has 1 new H–H contact at a bonding distance (0.77 Å). So this value isn't comparable with an intact ion's.", "ωB97M-V": 9.45, "PBE0-D3(BJ)": 9.45, "r²SCAN-D4": 9.76, "B2GP-PLYP-D3(BJ)": 9.33, "CCSD(T)": 9.43}, {"member": "e⁻ + MoH4 → MoH3⁺ (rearranged) + H + 2 e⁻", "note": "MoH3⁺ has 1 new H–H contact at a bonding distance (0.78 Å). So this value isn't comparable with an intact ion's.", "ωB97M-V": 9.95, "PBE0-D3(BJ)": 9.89, "r²SCAN-D4": 10.22, "B2GP-PLYP-D3(BJ)": 9.85, "CCSD(T)": 9.93}, {"member": "e⁻ + MoH5 → MoH4⁺ (rearranged) + H + 2 e⁻", "note": "MoH4⁺ has 1 new H–H contact at a bonding distance (0.80 Å). So this value isn't comparable with an intact ion's.", "ωB97M-V": 10.0, "PBE0-D3(BJ)": 9.94, "r²SCAN-D4": 10.18, "B2GP-PLYP-D3(BJ)": 9.95, "CCSD(T)": 10.06}, {"member": "e⁻ + MoH6 → MoH5⁺ (rearranged) + H + 2 e⁻", "note": "MoH5⁺ has 2 new H–H contacts at a bonding distance (0.86 Å). So this value isn't comparable with an intact ion's.", "ωB97M-V": 9.91, "PBE0-D3(BJ)": 9.93, "r²SCAN-D4": 10.23, "B2GP-PLYP-D3(BJ)": 9.97, "CCSD(T)": 10.14}], "agreement": {"margin": 0.05, "all methods": {"on_each_member's_sign": {"agree": 6, "disagree": 0}, "on_each_pair's_order": {"agree": 8, "disagree": 3, "too_close_to_tell": 4}}, "PBE0-D3(BJ) against ωB97M-V": {"on_each_member's_sign": {"agree": 6, "disagree": 0}, "on_each_pair's_order": {"agree": 8, "disagree": 1, "too_close_to_tell": 6}, "mean_difference": 0.0283, "mean_absolute_difference_as_percent_of_the_mean_size": 0.7, "mean_absolute_difference_in_changes_between_members_as_percent_of_their_mean_size": 32.3}, "r²SCAN-D4 against ωB97M-V": {"on_each_member's_sign": {"agree": 6, "disagree": 0}, "on_each_pair's_order": {"agree": 8, "disagree": 1, "too_close_to_tell": 6}, "mean_difference": 0.325, "mean_absolute_difference_as_percent_of_the_mean_size": 3.3, "mean_absolute_difference_in_changes_between_members_as_percent_of_their_mean_size": 37.4}, "B2GP-PLYP-D3(BJ) against ωB97M-V": {"on_each_member's_sign": {"agree": 6, "disagree": 0}, "on_each_pair's_order": {"agree": 8, "disagree": 0, "too_close_to_tell": 7}, "mean_difference": -0.0367, "mean_absolute_difference_as_percent_of_the_mean_size": 0.6, "mean_absolute_difference_in_changes_between_members_as_percent_of_their_mean_size": 24.7}, "CCSD(T) against ωB97M-V": {"on_each_member's_sign": {"agree": 6, "disagree": 0}, "on_each_pair's_order": {"agree": 8, "disagree": 1, "too_close_to_tell": 6}, "mean_difference": 0.0817, "mean_absolute_difference_as_percent_of_the_mean_size": 1.0, "mean_absolute_difference_in_changes_between_members_as_percent_of_their_mean_size": 34.2}}}, {"quantity": "the threshold at 0 K of dissociative attachment, with the electron on what remains, in eV", "methods_and_checks": ["A threshold is the least energy that an electron has to bring for the parts at rest, with no barrier or resonance calculated, and a negative one means that the step gives out energy. Single points in PySCF, in a triple-zeta basis with diffuse functions (quadruple zeta for CCSD(T)), on ωB97X-D3(BJ) structures, with a shared spin–orbit shift and, unless the value is vertical, zero-point energy. A member may never have been made. Each ion has the lowest form that any start reached. Other isomers weren't searched for, and may lie lower. Thresholds of attachment aren't checked against measurements."], "members": [{"member": "e⁻ + MoH → Mo⁻ + H", "ωB97M-V": 1.75, "PBE0-D3(BJ)": 1.91, "r²SCAN-D4": 1.98, "B2GP-PLYP-D3(BJ)": 1.75, "CCSD(T)": 1.62}, {"member": "e⁻ + MoH2 → MoH⁻ + H", "note": "The methods disagree on the spin of MoH⁻: the septet is lower in PBE0-D3(BJ) and r²SCAN-D4, by up to 0.05 eV. The relaxed MoH⁻ is taken as the quintet in every method. In the reference determinant of CCSD(T), MoH⁻ is a mixture of spins (⟨S²⟩ is 6.57, against 6.00 for a pure quintet), which makes CCSD(T) and B2GP-PLYP-D3(BJ) less sure.", "ωB97M-V": 1.91, "PBE0-D3(BJ)": 1.95, "r²SCAN-D4": 2.01, "B2GP-PLYP-D3(BJ)": 1.93, "CCSD(T)": 1.81}, {"member": "e⁻ + MoH3 → MoH2⁻ + H", "ωB97M-V": 1.44, "PBE0-D3(BJ)": 1.34, "r²SCAN-D4": 1.47, "B2GP-PLYP-D3(BJ)": 1.44, "CCSD(T)": 1.34}, {"member": "e⁻ + MoH4 → MoH3⁻ + H", "ωB97M-V": 1.3, "PBE0-D3(BJ)": 1.24, "r²SCAN-D4": 1.42, "B2GP-PLYP-D3(BJ)": 1.33, "CCSD(T)": 1.24}, {"member": "e⁻ + MoH5 → MoH4⁻ + H", "ωB97M-V": 0.8, "PBE0-D3(BJ)": 0.81, "r²SCAN-D4": 0.94, "B2GP-PLYP-D3(BJ)": 0.9, "CCSD(T)": 0.86}, {"member": "e⁻ + MoH6 → MoH5⁻ + H", "ωB97M-V": 0.94, "PBE0-D3(BJ)": 0.99, "r²SCAN-D4": 1.06, "B2GP-PLYP-D3(BJ)": 1.09, "CCSD(T)": 1.07}], "agreement": {"margin": 0.05, "all methods": {"on_each_member's_sign": {"agree": 6, "disagree": 0}, "on_each_pair's_order": {"agree": 13, "disagree": 0, "too_close_to_tell": 2}}, "PBE0-D3(BJ) against ωB97M-V": {"on_each_member's_sign": {"agree": 6, "disagree": 0}, "on_each_pair's_order": {"agree": 14, "disagree": 0, "too_close_to_tell": 1}, "mean_difference": 0.0167, "mean_absolute_difference_as_percent_of_the_mean_size": 5.2, "mean_absolute_difference_in_changes_between_members_as_percent_of_their_mean_size": 20.4}, "r²SCAN-D4 against ωB97M-V": {"on_each_member's_sign": {"agree": 6, "disagree": 0}, "on_each_pair's_order": {"agree": 13, "disagree": 0, "too_close_to_tell": 2}, "mean_difference": 0.123, "mean_absolute_difference_as_percent_of_the_mean_size": 9.1, "mean_absolute_difference_in_changes_between_members_as_percent_of_their_mean_size": 13.8}, "B2GP-PLYP-D3(BJ) against ωB97M-V": {"on_each_member's_sign": {"agree": 6, "disagree": 0}, "on_each_pair's_order": {"agree": 15, "disagree": 0}, "mean_difference": 0.05, "mean_absolute_difference_as_percent_of_the_mean_size": 3.7, "mean_absolute_difference_in_changes_between_members_as_percent_of_their_mean_size": 13.1}, "CCSD(T) against ωB97M-V": {"on_each_member's_sign": {"agree": 6, "disagree": 0}, "on_each_pair's_order": {"agree": 15, "disagree": 0}, "mean_difference": -0.0333, "mean_absolute_difference_as_percent_of_the_mean_size": 7.1, "mean_absolute_difference_in_changes_between_members_as_percent_of_their_mean_size": 22.4}}}]}